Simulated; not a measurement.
{"formula": "YSc2MgO", "space_group": "P4/mmm", "property": "Bader charges", "method": {"name": "r²SCAN, with Bader's analysis of the density", "program": "our DFT code", "known_error": "In our tests on over 100 crystals, our DFT code's and VASP's mean charges of an element differed by 0.01 e in the median, and by about 0.3 e at most, in perchlorates, where our DFT code's match a calculation with all the electrons."}, "notes": ["A Bader charge is not an oxidation state: in a salt it's usually smaller, and in an alloy it also counts how the atoms share the space.", "Our own script averages the atoms' charges, and gives any maximum of the density on a bond between two like atoms of a non-metal or metalloid to those atoms.", "Electrons between the atoms, as in an electride, count as an atom's unless the density has a maximum there."], "structure": {"cell": {"a": 4.52, "c": 4.777}, "sites": [["Y", "1a", 0, 0, 0], ["Sc", "2e", 0, 0.5, 0.5], ["Mg", "1c", 0.5, 0.5, 0], ["O", "1b", 0, 0, 0.5]], "relaxed_in": "r²SCAN", "starting_structure": "a calculated one from the Alexandria database"}, "values": {"mean_charges_e": {"Y": 0.91, "Sc": 0.38, "Mg": -0.05, "O": -1.62}, "mean_basin_volumes_Å3": {"Y": 21.2, "Sc": 21.9, "Mg": 19.5, "O": 13.2}}, "ground_state": {"method": "r²SCAN", "program": "our DFT code", "energy_above_hull_meV_per_atom": 35, "magnetic_order": "none"}, "run_times": {"this_property": ["Our DFT code, r²SCAN single point with Bader charges (5 atoms, 896 k-points): 23 s on 4 vCPUs (AMD EPYC)."]}}